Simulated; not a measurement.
{"formula": "Li2PtF6", "space_group": "P4_2/mnm", "property": "phonon spectrum", "method": {"name": "harmonic phonons by finite displacements in r²SCAN", "program": "The DFT code for the forces and phonopy 4.13 for the interpolation, with our own scripts for the force constants and sums", "known_error": "In our tests of r²SCAN on insulators without moments, the highest optical frequency at Γ, without any longitudinal shift, was typically 1.3% from the measured one (91 crystals) and the entropy at 298 K 1.2% (62), with nine in ten within about 6 and 4%, but one soft polar mode was 30% too low."}, "notes": ["The force constants are from frozen waves at 8 distinct wavevectors, on a superlattice that is at least 13 Å across.", "The LO–TO splitting is from Born charges and ε∞ found by perturbation theory with r²SCAN.", "The optical frequencies at Γ are without the shift of the longitudinal modes.", "The sums over the modes are given whether or not the crystal survives to each temperature, and leave out anharmonicity and thermal expansion.", "An instability between the calculated wavevectors could be missed, as could a weak one to a uniform strain.", "The Debye temperature is that of a Debye spectrum with the same mean frequency, and can lie far from the usual one, which rests on the sound waves.", "The dispersion's lines are in the reciprocal axes of the conventional cell, and run from Γ up to the wave that doubles the primitive cell. A point with * is interpolated, which is least sure for the lowest branches, and can make a real mode imaginary. At ζ = 0 the longitudinal modes have their shift for that direction.", "The values leave out spin–orbit coupling.", "The remaining notes are on the crystal's structure and ground state.", "In our tests on compounds of Rh, Ir, Pd, Pt or Au with oxygen or a halogen, the gap in r²SCAN was typically 30 to 50% narrower than HSE06's, which may itself be too wide.", "With spin–orbit coupling a gap in r²SCAN is usually too narrow, so it needn't be nearer the real one than the gap without."], "structure": {"cell": {"a": 4.625, "c": 9.115}, "sites": [["Li", "4e", 0, 0, 0.3366], ["Pt", "2a", 0, 0, 0], ["F", "4f", 0.2973, 0.2973, 0], ["F", "8j", 0.3063, 0.3063, 0.3379]], "relaxed_in": "r²SCAN", "starting_structure": "a measured one from the Crystallography Open Database"}, "values": {"has_imaginary_modes": false, "highest_frequency_cm-1": 641, "optical_frequencies_at_gamma_cm-1": [49, 70, 70, 96, 103, 145, 145, 172, 172, 218, 223, 223, 233, 233, 238, 238, 256, 261, 261, 265, 266, 266, 284, 289, 290, 290, 290, 316, 316, 324, 324, 334, 334, 346, 357, 382, 383, 416, 498, 547, 547, 558, 568, 568, 573, 573, 585, 588, 606, 610, 629], "highest_longitudinal_frequency_at_gamma_cm-1": 641, "frequencies_at_zone_boundary_cm-1": {"Z": [42, 42, 45, 45, 74, 74, 76, 76, 156, 156, 173, 173, 216, 216, 221, 221, 237, 237, 249, 249, 260, 260, 262, 262, 271, 271, 294, 294, 300, 300, 303, 303, 333, 333, 336, 336, 352, 352, 395, 395, 483, 483, 549, 549, 566, 566, 573, 573, 586, 586, 607, 607, 636, 636], "M": [72, 72, 92, 92, 95, 95, 115, 115, 143, 143, 162, 162, 169, 169, 212, 212, 234, 234, 251, 251, 252, 252, 260, 260, 291, 291, 291, 291, 292, 292, 324, 324, 348, 348, 352, 352, 359, 359, 384, 384, 431, 431, 553, 553, 574, 574, 578, 578, 582, 582, 588, 588, 609, 609], "X": [75, 75, 80, 80, 98, 98, 111, 111, 128, 128, 176, 176, 183, 183, 235, 235, 238, 238, 240, 240, 270, 270, 278, 278, 278, 278, 280, 280, 287, 287, 317, 317, 321, 321, 365, 365, 374, 374, 379, 379, 438, 438, 567, 567, 568, 568, 577, 577, 589, 589, 603, 603, 622, 622], "R": [77, 77, 78, 78, 105, 105, 106, 106, 130, 130, 173, 173, 191, 191, 229, 229, 237, 237, 237, 237, 261, 261, 268, 268, 283, 283, 289, 289, 290, 290, 318, 318, 320, 320, 352, 352, 374, 374, 408, 408, 434, 434, 558, 558, 575, 575, 579, 579, 584, 584, 605, 605, 621, 621], "A": [81, 81, 83, 83, 97, 97, 118, 118, 144, 144, 162, 162, 172, 172, 210, 210, 234, 234, 253, 253, 254, 254, 255, 255, 275, 275, 293, 293, 305, 305, 314, 314, 345, 345, 357, 357, 365, 365, 398, 398, 424, 424, 556, 556, 575, 575, 575, 575, 577, 577, 590, 590, 609, 609]}, "dispersion_cm-1": {"(ζ, 0, 0)": {"ζ = 0": [0, 0, 0, 49, 70, 71, 96, 103, 145, 145, 172, 172, 218, 223, 223, 233, 233, 238, 239, 256, 261, 261, 265, 266, 284, 286, 289, 290, 290, 290, 316, 322, 324, 324, 334, 346, 357, 382, 383, 398, 416, 498, 547, 558, 564, 568, 573, 573, 585, 588, 606, 610, 629, 637], "ζ = 1/4*": [43, 48, 63, 73, 83, 86, 94, 105, 140, 146, 167, 178, 194, 208, 216, 226, 238, 242, 246, 253, 264, 266, 268, 272, 274, 281, 281, 291, 299, 303, 305, 311, 319, 324, 346, 362, 371, 380, 381, 383, 428, 466, 557, 562, 562, 572, 574, 574, 584, 598, 606, 611, 616, 630], "ζ = 1/2": [75, 75, 80, 80, 98, 98, 111, 111, 128, 128, 176, 176, 183, 183, 235, 235, 238, 238, 240, 240, 270, 270, 278, 278, 278, 278, 280, 280, 287, 287, 317, 317, 321, 321, 365, 365, 374, 374, 379, 379, 438, 438, 567, 567, 568, 568, 577, 577, 589, 589, 603, 603, 622, 622]}, "(ζ, ζ, 0)": {"ζ = 0": [0, 0, 0, 49, 70, 71, 96, 103, 145, 145, 172, 172, 218, 223, 223, 233, 233, 238, 239, 256, 261, 261, 265, 266, 284, 286, 289, 290, 290, 290, 316, 322, 324, 324, 334, 346, 357, 382, 383, 398, 416, 498, 547, 558, 564, 568, 573, 573, 585, 588, 606, 610, 629, 637], "ζ = 1/4": [46, 60, 78, 86, 92, 92, 103, 116, 136, 139, 164, 181, 182, 194, 220, 221, 227, 238, 246, 256, 259, 259, 273, 275, 276, 278, 287, 289, 291, 296, 317, 321, 328, 336, 342, 357, 372, 373, 375, 386, 426, 454, 550, 564, 573, 573, 574, 575, 581, 596, 599, 605, 610, 627], "ζ = 1/2": [72, 72, 92, 92, 95, 95, 115, 115, 143, 143, 162, 162, 169, 169, 212, 212, 234, 234, 251, 251, 252, 252, 260, 260, 291, 291, 291, 291, 292, 292, 324, 324, 348, 348, 352, 352, 359, 359, 384, 384, 431, 431, 553, 553, 574, 574, 578, 578, 582, 582, 588, 588, 609, 609]}, "(0, 0, ζ)": {"ζ = 0": [0, 0, 0, 49, 70, 70, 96, 103, 145, 145, 172, 172, 218, 223, 223, 233, 233, 238, 238, 256, 261, 261, 265, 266, 266, 284, 289, 290, 290, 294, 316, 316, 324, 324, 334, 334, 346, 357, 383, 416, 459, 498, 547, 547, 568, 568, 573, 573, 585, 588, 606, 610, 629, 641], "ζ = 1/4*": [22, 22, 40, 58, 62, 62, 90, 96, 151, 151, 172, 172, 219, 220, 220, 226, 237, 237, 241, 254, 260, 260, 263, 263, 265, 282, 289, 294, 294, 296, 310, 310, 330, 330, 334, 334, 348, 355, 386, 408, 468, 494, 548, 548, 567, 567, 573, 573, 585, 587, 606, 609, 632, 640], "ζ = 1/2": [42, 42, 45, 45, 74, 74, 76, 76, 156, 156, 173, 173, 216, 216, 221, 221, 237, 237, 249, 249, 260, 260, 262, 262, 271, 271, 294, 294, 300, 300, 303, 303, 333, 333, 336, 336, 352, 352, 395, 395, 483, 483, 549, 549, 566, 566, 573, 573, 586, 586, 607, 607, 636, 636]}}, "density_of_states": {"bin_width_cm-1": 40, "percent_of_modes": [0, 6, 8, 4, 7, 9, 13, 12, 8, 6, 4, 1, 0, 2, 14, 6]}, "mean_frequency_cm-1": 320, "mean_frequency_by_element_cm-1": {"Li": 341, "Pt": 195, "F": 334}, "debye_temperature_of_the_mean_frequency_K": 614, "widest_gap_cm-1": 49, "branch_groups": [{"branches": 42, "range_cm-1": [0, 498], "kinetic_energy_percent": {"F": 60, "Li": 28, "Pt": 12}}, {"branches": 12, "range_cm-1": [547, 641], "kinetic_energy_percent": {"F": 89}}], "zero_point_energy_meV_per_atom": 59.5, "vibrational_free_energy_meV_per_atom": {"50 K": 59, "100 K": 58, "200 K": 47, "298 K": 29, "600 K": -63, "1000 K": -243}, "vibrational_entropy_J_per_K_mol_atoms": {"50 K": 1.6, "100 K": 5.4, "200 K": 14.0, "298 K": 21.3, "600 K": 36.7, "1000 K": 48.9}, "isochoric_heat_capacity_J_per_K_mol_atoms": {"50 K": 3.2, "100 K": 8.5, "200 K": 16.3, "298 K": 20.0, "600 K": 23.5, "1000 K": 24.4}, "isochoric_specific_heat_at_298_K_J_per_g_K": 0.557, "mean_on_site_force_constant_N_per_m": {"Li": 50, "Pt": 863, "F": 161}, "rms_displacement_along_one_axis_at_298_K_Å": {"Li": 0.124, "Pt": 0.077, "F": 0.112}, "rms_displacement_along_one_axis_at_0_K_Å": {"Li": 0.088, "Pt": 0.03, "F": 0.062}, "rms_displacement_by_axis_at_298_K_Å": {"Li": {"c": 0.11, "perpendicular to c": 0.13}, "Pt": {"c": 0.073, "perpendicular to c": 0.079}, "F": {"c": 0.099, "perpendicular to c": 0.118}}}, "ground_state": {"method": "r²SCAN", "program": "dft", "energy_above_hull_meV_per_atom": 0, "magnetic_order": "none"}, "notes_on_the_results": {"notes": ["The zone's boundary is listed only where a wave doubles the cell. The softest mode there has 61% of its kinetic energy on Pt and 35% on F, and moves the atoms mostly perpendicular to c."]}, "run_times": {"this_property": ["r²SCAN single point (18 atoms, 128 k-points): 14 s on 4 vCPUs (AMD EPYC).", "r²SCAN single point, 59 runs: from 11 s (18 atoms, 128 k-points) to 44 s (72 atoms, 32 k-points) on 16 vCPUs (AMD EPYC), summing to 23 min.", "r²SCAN DFPT permittivity and Born charges with their ground state (18 atoms, 75 k-points, further k-points of its own for the field's response): 17 s on 16 vCPUs (AMD EPYC).", "phonopy, phonon spectrum and thermal properties from given force constants (18 atoms): 3 s on 4 vCPUs (AMD EPYC).", "phonopy, phonon density of states from given force constants (18 atoms): 2 s on 4 vCPUs (AMD EPYC).", "phonopy, phonon dispersion from given force constants (18 atoms): 2 s on 4 vCPUs (AMD EPYC).", "Together these used 6.3 vCPU-hours."]}}